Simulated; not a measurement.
{"formula": "MoO3", "space_group": "P2_1/m", "property": "a calculation that gave no result", "of": {"calculation": "a search for hops in a learned potential", "settings": {"ion": "O", "by": "interstitial"}}, "method": {"name": "a search for hops in a learned potential, for the crystal as relaxed in r²SCAN+rVV10", "program": "UPET 0.3.1, and the DFT code"}, "notes": ["The remaining notes are on the crystal's structure and ground state.", "The gap in r²SCAN+rVV10 is typically 20 to 30% too narrow, by our tests."], "caution": "The crystal's structure or ground state is in some doubt; see the notes after the results.", "structure": {"cell": {"a": 3.906, "b": 3.677, "c": 7.076, "beta": 103.56}, "sites": [["Mo", "2e", 0.1672, 0.25, 0.2102], ["O", "2e", 0.2275, 0.25, 0.4517], ["O", "2e", 0.5961, 0.25, 0.1778], ["O", "2e", 0.9438, 0.25, 0.8674]], "relaxed_in": "r²SCAN+rVV10", "starting_structure": "a calculated one from the Materials Project"}, "ground_state": {"method": "r²SCAN+rVV10", "program": "dft", "energy_above_hull_meV_per_atom": 24, "magnetic_order": "none"}, "notes_on_the_results": {"notes": ["No barrier is given for interstitial O, since the search in the learned potential failed to reach the saddle of a hop that may decide the barrier, and a second search, in PET-OMat, gave no sound path either. So DFT had no sound path to calculate. The search ran in the learned potential PET-MAD, in a supercell of 64 atoms that repeats every 9.2 Å, with the crystal's lattice held. The interstitial and its saddles were then relaxed again in a cell of 320 atoms (15.6 Å), whose energies are given. The potential has no notion of charge. The interstitial can rest in several forms. Form A is at (0.21, 0.06, 0.44), with 1 Mo at 1.89 Å and 1 O at 1.40 Å. Form B, which is 0.40 eV higher, is at (0.51, 0.53, 0.18), with 1 Mo at 1.85 Å and 1 O at 1.42 Å. Form C, which is 0.63 eV higher, is at (0.04, 0.25, 0.45), with 1 Mo at 1.91 Å and 1 O at 1.43 Å. Form D, which is 0.71 eV higher, is at (0.32, 0.25, 0.61), with 1 O at 1.25 Å. Energies are counted from the interstitial's lowest form. The interstitial's lowest hops are one from form B to form B, in which 2 atoms move together, by 1.09 and 1.09 Å, with its saddle at 0.53 eV; one from form A to form C, of 0.72 Å, at 0.64 eV; one from form C to form D, of 1.11 Å along [102], at 1.29 eV in the smaller cell; one from form A to form B, of 2.61 Å along ⟨1 1 −1⟩, at 1.88 eV (0.95 in the smaller cell); one from form B to form C, in which 2 atoms move together, by 2.27 and 1.09 Å, at 2.12 eV in the smaller cell. A saddle that is given only for the smaller cell couldn't be followed into the larger. Of 40 candidate hops, 7 were followed to a saddle. As the potential relaxes them, without DFT, the hops that it followed to a saddle cross the crystal along a at 2.12 eV, which is at best an upper limit. That figure doesn't count as a value. Halfway along, and roughly relaxed by the potential in the smaller cell, one hop whose saddle wasn't reached lies at 0.53 eV. The search broke down there, so that is no result. Its band had its highest image at 8.13 eV when given up, which is no result either. The search was then repeated with PET-OMat as the potential. As the potential relaxes them, without DFT, the hops that it followed to a saddle cross the crystal along a at 1.32 eV, which is at best an upper limit. That figure doesn't count as a value. Halfway along, and roughly relaxed by the potential in the smaller cell, one hop whose saddle wasn't reached lies at 0.76 eV. The search broke down there, so that is no result. Its band had its highest image at 2.19 eV when given up, which is no result either. Every barrier, place, length and energy here, but the perfect crystal's, comes from structures that the learned potential relaxed and DFT didn't. Fixed settings of the search for hops, unless a run says otherwise: BFGS relaxes the defect's forms to 0.015 eV/Å or for 150 steps, whichever comes first. Each hop is first relaxed halfway along, in up to 5 of the roomiest ways past the atoms in between. Only hops that may bear on a barrier, and a few more, get a band, by one of those ways. Another way gets one only if its middle lies below that band's top, so a lower way can be missed. A band starts with 5 to 9 images between its ends, and has springs of 1 eV/Å² and the improved tangent. FIRE moves it to 0.3 eV/Å or for 25 steps, and then, with its top image climbing and looser limits for the others, to 0.04 eV/Å or for 80 steps. A band that passes a resting place is split there. A top image that hasn't settled is then moved on its own, by BFGS. A hop is given up if its ends relax to other places, if over 0.12 eV/Å is left on its top image, or if an atom jumps over 2.2 Å between images. In a larger cell BFGS relaxes each form and saddle to 0.01 eV/Å or for 110 steps, with a saddle kept from moving along its band. Any band still running 120 minutes into the search is stopped, and so is any relaxation at 180 minutes. Within one search, any second potential only recalculates the energies, with no atom moved, and its figures aren't given here.", "The remaining notes are on the crystal's structure and ground state.", "The crystal lies 24 meV per atom above another structure of this formula, in space group P2_1/c."]}, "run_times": {"this_calculation": ["The learned potential PET-MAD, relaxations and nudged elastic bands for an interstitial's hops, then single points of the smaller cell in PET-OMat (65 atoms, at least 7 paths, minima and saddles relaxed again with 321 atoms): 93 min on 16 vCPUs (AMD EPYC).", "The learned potential PET-OMat, relaxations and nudged elastic bands for an interstitial's hops, then single points of the smaller cell in PET-MAD (65 atoms, at least 8 paths, minima and saddles relaxed again with 321 atoms): 54 min on 16 vCPUs (Intel Xeon).", "Together these used 39 vCPU-hours."]}}